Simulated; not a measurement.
{"material": "amorphous Ge₅₀S₂₇Te₂₃", "nominal_atomic_percent": {"Ge": 50.0, "S": 27.0, "Te": 23.0}, "how_its_cells_were_made": "A learned potential (a NEP) cooled 6 melts of about 100 atoms (starting temperature 1200 K) at 0.7 K/ps, under 0.3 GPa, and another, PET-MAD, annealed them. VASP, in r²SCAN+rVV10 without spin, then relaxed each glass's atoms and volume at 0 K. The melts were cooled under a load, which was chosen to bring six trial glasses near their measured densities. So fast a quench leaves more disorder than a real glass has, and the composition may really crystallise or unmix.", "cell": "Number 5 of 6. One cell's values scatter about the glass's.", "atoms_in_the_cell": {"Ge": 50, "S": 27, "Te": 23}, "structure": {"method": "A learned potential's quench, last relaxed in r²SCAN+rVV10 by our DFT code.", "cubic_cell_side_angstrom": 13.803, "positions_angstrom": {"Ge": [[6.78, 3.37, 7.04], [8.31, 2.88, 12.15], [8.81, 2.5, 3.54], [6.06, 4.81, 0.71], [3.7, 1.93, 11.26], [0.73, 4.69, 11.63], [11.78, 3.68, 5.02], [10.67, 3.29, 7.48], [4.66, 7.01, 4.82], [1.71, 3.22, 4.37], [6.61, 11.17, 11.01], [11.69, 8.31, 1.48], [3.35, 1.21, 4.6], [4.95, 10.5, 1.02], [9.64, 13.03, 7.99], [8.89, 9.33, 6.58], [12.5, 10.41, 7.0], [10.82, 0.1, 13.18], [11.11, 5.7, 10.92], [5.64, 4.89, 3.89], [2.13, 0.2, 12.3], [8.51, 13.16, 2.21], [13.68, 0.76, 11.55], [3.28, 10.06, 8.74], [0.55, 7.0, 10.54], [11.92, 11.74, 4.9], [7.49, 5.99, 10.65], [9.51, 5.52, 7.4], [13.31, 1.02, 2.3], [11.25, 3.41, 13.4], [1.84, 10.89, 5.64], [7.52, 0.57, 11.41], [6.57, 8.46, 1.06], [5.46, 7.48, 10.95], [6.17, 11.16, 4.83], [5.15, 2.41, 8.83], [8.31, 12.25, 5.83], [2.55, 9.26, 12.84], [12.98, 8.0, 6.53], [0.6, 11.53, 1.69], [13.29, 8.55, 13.43], [2.81, 5.74, 1.52], [0.26, 7.5, 4.3], [4.33, 7.27, 7.26], [13.59, 0.39, 7.06], [1.89, 4.11, 7.56], [4.83, 11.99, 12.65], [12.98, 5.37, 3.6], [2.63, 7.48, 3.42], [9.32, 8.86, 12.11]], "S": [[12.9, 9.19, 3.18], [11.36, 13.55, 6.34], [1.35, 7.35, 13.63], [11.21, 2.34, 3.26], [8.3, 1.54, 1.48], [12.8, 1.6, 13.51], [5.8, 2.95, 5.0], [0.49, 10.6, 13.26], [0.74, 4.1, 2.47], [4.3, 3.97, 2.3], [13.73, 2.78, 5.82], [9.37, 6.69, 9.36], [2.93, 12.1, 11.42], [4.85, 6.91, 0.54], [8.71, 2.18, 7.06], [2.33, 5.12, 5.46], [7.41, 5.3, 2.61], [12.58, 8.27, 11.3], [12.94, 5.03, 13.17], [8.34, 12.38, 12.07], [7.34, 5.55, 6.79], [6.91, 9.1, 12.24], [9.71, 10.74, 4.74], [6.94, 3.83, 10.47], [2.44, 8.5, 7.2], [8.2, 0.18, 4.4], [2.21, 8.53, 10.58]], "Te": [[4.25, 11.83, 6.5], [5.42, 0.83, 13.13], [9.7, 9.83, 0.85], [13.21, 6.11, 8.31], [10.58, 2.94, 10.73], [3.05, 1.5, 7.29], [0.71, 11.54, 8.23], [9.03, 6.18, 12.84], [2.13, 13.75, 1.1], [10.5, 7.3, 5.65], [11.99, 12.78, 10.93], [3.09, 4.16, 12.62], [0.31, 2.77, 9.86], [10.99, 5.9, 2.01], [6.68, 8.62, 4.16], [5.7, 12.53, 2.56], [2.97, 10.02, 2.81], [10.43, 10.37, 8.62], [0.97, 13.43, 4.67], [11.76, 12.65, 1.66], [3.97, 5.36, 8.96], [6.33, 13.76, 9.13], [5.97, 8.86, 8.61]]}}, "density": {"method": "The volume that VASP's r²SCAN+rVV10 gave after the learned potential's quench.", "known_error": "It was about 4% under the measured density in 32 chalcogenide glasses and films.", "g_per_cm3": 4.69}, "thermal_conductivity": {"method": "Calculated by the harmonic theory of Allen and Feldman, in r²SCAN+rVV10 without spin, by our plane-wave PAW DFT code. That relaxed the cell's atoms again at its volume, to 0.003 eV/Å, and found its force constants by perturbation theory, at 300 eV and Γ. They were interpolated to 4×4×4 wavevectors. The long-ranged forces of the Born charges are left out in this cell, where the filled and empty levels at that k-point, which may be a defect's, lie within 0.5 eV, and the levels there are smeared by 0.05 eV. A mode's diffusivity sums its couplings to the others by the heat flux, and we gave that sum's delta function a Gaussian's standard deviation of 0.44 meV, which is four spacings of the lower half of the modes. The modes have Bose–Einstein statistics, and the structure is frozen at every temperature. Anharmonicity, the long free paths of sound waves, any electrons' heat and a film's interfaces are left out.", "known_error": "It usually reads low, and it failed its check on changes. For about 35 chalcogenide glasses and films at room temperature, it gave a median of about 0.75 of the measured value, and 0.6 to 1.15 for eight in ten. Most bulk selenides read about 0.7, as did Ge₂Sb₂Te₅, the best-measured film, while one laboratory's films and two Te-rich glasses mostly read high. It followed the changes among bulk Ge–Ga–Se glasses, but among like tellurides it did worse than assuming none. Other temperatures are unchecked, and many such glasses soften or crystallise below 600 K.", "at_300_k_w_per_m_k": 0.192, "along_x_y_and_z_at_300_k_w_per_m_k": [0.198, 0.206, 0.172], "by_temperature_w_per_m_k": {"100 K": 0.172, "150 K": 0.184, "200 K": 0.188, "250 K": 0.191, "300 K": 0.192, "400 K": 0.194, "500 K": 0.194, "600 K": 0.195}}, "run_times": ["r²SCAN+rVV10 relaxation, perturbation theory and Allen–Feldman sums in our DFT code (100 atoms): 649 s on 16 vCPUs (AMD EPYC)."]}